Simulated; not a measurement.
{"material": "amorphous SiO₂/largely crystalline HfO₂ with an oxide layer of 50% Sr and 50% V", "family": "dipole layers between amorphous silica and largely crystalline hafnia", "design": {"dopant": "V", "codopant": "Sr", "share": 50}, "added_cations_1e14_per_cm2": {"Sr": 3.63, "V": 3.63}, "method": "Learned potentials made this structure. NEP89 quenched the two films, and PET-MAD relaxed them, and then, with every mass set to 25 u, melted the middle of the stack at 5000 K, held it at 3200 K for 4.5 ps, cooled it to 1400 K in 9 ps and then to 100 K, and relaxed it. r²SCAN at 500 eV (PAW, Γ point, dipole correction) then relaxed it for up to 12 steps, towards 0.12 eV/Å. Atoms tagged 0 stayed where the potentials put them, and those tagged 2 moved as one body. The undoped stacks' and crystalline oxides' values were calculated beforehand in the DFT code, with the same PAW files. A threshold shift is the vacuum step of a blank, which is the same stack with a layer of HfO₂, less this stack's.", "check_against_measurements": "This method missed its check: for six elements, differences between mean shifts were 0.32 V off, where 0.25 was allowed and predicting no change gives 0.44. That supports a large change's direction, and not its size. The other quantities are unchecked. Measured with Sr alone, in other stacks: the most negative of five caps of unknown dose (Kirsch et al., Applied Physics Letters, 2008), whose shifts were 0.25 to 0.6 V in size (Sivasubramani et al., VLSI Symposium 2007). No measured shift was compared for V.", "limits": "There is no silicon channel, gate metal or fixed charge, and the layer was put at the interface by hand. The potentials have no explicit long-range electrostatics. PET-MAD's energies favour large dipoles more than r²SCAN's do, so it probably exaggerates differences between layers. The slab's free faces can set its gap. The melt's height is fixed by an assumed volume for each oxide, which the added thickness mostly repeats.", "note": "This is one small glass. Its step scatters from glass to glass by 0.6 to 1.2 V, depending on the layer, so only the mean of many is a prediction. A state's shares are as the DFT code divides it among the atoms, and another division would give other shares.", "zero_of_the_shifts": "The blank only adds HfO₂ to HfO₂, which should shift nothing, yet its vacuum step lies 0.26 ± 0.05 V from that of the stack with no layer, for an unknown cause. So the zero of these shifts is unsure by about that much, and those from the blank were mostly more negative than the measured ones.", "threshold_shift_of_all_cells_V": {"mean": -0.648, "standard_error": 0.08, "cells": 126, "mean_from_the_stack_with_no_layer": -0.387}, "r2SCAN": {"vacuum_step_hafnia_less_silica_eV": -1.799, "slab_gap_eV": 1.254, "highest_filled_state_shares": {"Si": 0.05, "O": 0.94, "Hf": 0.0, "V": 0.0, "Sr": 0.01}, "lowest_empty_state_shares": {"Si": 0.0, "O": 0.22, "Hf": 0.02, "V": 0.76, "Sr": 0.0}, "threshold_shift_V": 0.558, "largest_force_left_eV_per_angstrom": 0.093, "dopants": {"Sr": {"effective_coordination_number": 5.64, "oxygen_bond_angstrom": 2.559, "share_of_its_oxygens_on_Si": 0.63, "share_of_its_oxygens_on_Hf": 0.32}, "V": {"effective_coordination_number": 3.97, "oxygen_bond_angstrom": 1.746, "share_of_its_oxygens_on_Si": 0.29, "share_of_its_oxygens_on_Hf": 0.53}}, "Si_O_Si_bridges": 42, "oxygens_on_one_Si": 12, "O_O_bonds": 0}, "structure_from_the_learned_potentials": {"cell_angstrom": [10.5, 10.5, 29.0], "elements": "Si Si O O O O Si Si O Si Si Si O O Si O O O O O Si Si Si O Si Si O O Si Si O Si O O O O O Si Si O O O O O O O O O O O Si O Si O O O Si O O O Si O O O O O O O O Si Si O O O O O Hf Hf Hf O O O Hf O O O O O Hf O Hf O Hf O O O O Hf O O Hf O Hf Hf Hf O O Hf Hf O Hf O O O O O Hf O O O O O Hf Hf Hf O Hf O Hf O O O O O O Hf O O O O O Hf O Hf O V O Sr V O Sr O O O O O O O Sr O O O O Sr V V", "tags": "1110111010001000001010101001111100010000111001100100101001011110011001011121111112121222212121211222122211121122221211122121211222111122222211211111111111111111111111", "positions_angstrom": [[3.458, 0.964, 11.709], [8.225, 0.979, 9.078], [1.863, 5.752, 9.4], [2.651, 1.291, 7.059], [4.532, 10.355, 12.333], [5.603, 9.516, 16.57], [4.326, 8.704, 12.208], [8.625, 1.405, 5.95], [8.382, 7.361, 12.468], [2.862, 2.906, 6.99], [1.826, 6.92, 8.343], [10.411, 3.842, 5.9], [3.494, 8.328, 13.511], [6.499, 3.457, 7.223], [7.624, 4.631, 7.267], [4.256, 3.054, 6.068], [7.015, 5.874, 6.443], [8.949, 10.359, 5.527], [5.875, 8.184, 12.144], [7.37, 8.236, 5.402], [9.417, 10.465, 11.77], [3.783, 0.12, 7.097], [2.147, 4.169, 9.626], [3.461, 9.398, 6.066], [7.386, 8.319, 11.624], [7.291, 8.768, 8.608], [8.755, 1.414, 7.593], [7.215, 5.298, 13.929], [4.574, 3.677, 11.094], [7.256, 3.896, 9.992], [9.88, 1.146, 12.705], [6.724, 4.136, 12.954], [2.096, 7.242, 5.196], [6.136, 8.044, 7.718], [7.091, 1.838, 5.464], [5.19, 4.294, 12.466], [9.135, 4.276, 6.813], [0.604, 6.722, 5.684], [6.324, 7.329, 6.254], [3.176, 3.6, 8.448], [10.319, 9.131, 12.336], [7.86, 9.858, 12.056], [7.66, 2.346, 9.729], [7.843, 4.937, 8.831], [9.776, 2.42, 5.318], [7.509, 8.05, 10.043], [1.673, 8.383, 9.114], [1.421, 3.504, 6.483], [3.222, 7.095, 7.519], [7.673, 4.108, 11.6], [3.409, 7.758, 6.041], [8.639, 8.682, 7.649], [7.285, 6.485, 15.051], [4.869, 7.239, 5.532], [3.718, 8.351, 10.744], [10.0, 7.893, 5.419], [8.78, 8.806, 6.0], [2.486, 0.098, 10.677], [7.026, 10.352, 8.856], [5.646, 4.082, 9.947], [5.872, 2.763, 15.362], [6.859, 5.892, 16.472], [0.873, 3.338, 9.999], [5.224, 0.85, 6.872], [3.758, 9.966, 8.558], [4.443, 2.057, 11.039], [3.104, 4.281, 10.97], [0.204, 5.249, 5.063], [0.657, 6.54, 7.301], [2.866, 9.311, 9.734], [5.748, 2.313, 6.351], [9.309, 0.321, 10.152], [6.038, 4.21, 18.405], [6.109, 2.409, 20.249], [7.844, 2.464, 23.931], [6.98, 2.549, 16.466], [7.306, 5.84, 18.461], [4.725, 4.184, 19.865], [4.742, 7.697, 19.802], [3.386, 0.755, 18.175], [6.63, 2.758, 13.888], [2.594, 5.969, 23.925], [9.986, 7.644, 19.718], [10.286, 2.467, 23.874], [0.842, 0.72, 18.314], [7.846, 5.963, 23.926], [2.587, 9.468, 23.929], [10.239, 7.72, 21.918], [8.99, 7.716, 23.504], [3.586, 9.479, 19.967], [6.403, 9.464, 22.404], [3.623, 5.964, 19.996], [8.991, 0.713, 23.506], [0.925, 6.148, 20.083], [7.517, 4.211, 22.115], [8.405, 0.798, 18.302], [0.871, 9.374, 20.2], [3.738, 0.716, 23.504], [4.99, 0.714, 21.92], [7.519, 0.712, 22.118], [2.052, 2.507, 18.573], [4.99, 7.714, 21.917], [3.738, 7.717, 23.501], [3.74, 4.216, 23.506], [9.893, 0.72, 19.753], [6.127, 9.592, 20.221], [0.849, 4.21, 18.374], [1.154, 5.969, 22.398], [7.178, 9.639, 18.414], [6.102, 5.959, 20.269], [6.404, 5.963, 22.403], [7.518, 7.716, 22.116], [4.99, 4.215, 21.921], [10.241, 0.716, 21.918], [8.793, 9.288, 19.676], [10.286, 5.968, 23.871], [2.264, 5.798, 18.473], [4.97, 1.298, 15.384], [3.516, 2.422, 20.088], [2.268, 7.72, 22.11], [2.269, 0.719, 22.113], [6.257, 7.739, 18.428], [6.403, 2.462, 22.404], [7.352, 2.565, 18.49], [1.151, 9.469, 22.399], [8.564, 4.188, 18.256], [4.678, 0.764, 19.904], [10.282, 9.469, 23.874], [1.154, 2.468, 22.401], [2.592, 2.468, 23.93], [8.816, 6.014, 20.035], [0.545, 8.265, 17.801], [8.509, 9.28, 16.608], [9.0, 7.017, 17.757], [5.028, 9.464, 23.872], [8.991, 4.213, 23.502], [5.034, 2.464, 23.878], [5.036, 5.968, 23.877], [7.839, 9.465, 23.937], [2.268, 4.218, 22.115], [3.207, 7.708, 18.207], [9.911, 4.214, 19.794], [10.24, 4.214, 21.916], [2.089, 9.524, 18.538], [6.404, 7.765, 14.708], [9.652, 8.088, 16.503], [0.356, 6.5, 13.047], [1.653, 10.158, 14.022], [4.461, 0.24, 16.695], [3.37, 4.127, 18.325], [6.583, 10.122, 14.2], [3.07, 9.842, 16.239], [2.204, 4.132, 14.205], [8.896, 6.962, 15.077], [8.842, 2.475, 20.05], [2.543, 5.646, 16.384], [2.207, 2.677, 16.435], [4.692, 3.87, 15.485], [0.727, 3.178, 12.325], [2.494, 1.54, 12.827], [0.142, 8.497, 15.004], [0.828, 2.438, 20.255], [5.826, 0.781, 18.204], [4.196, 7.447, 15.726], [2.881, 4.051, 15.664], [9.886, 7.677, 13.425]]}, "structure_after_r2SCAN": {"cell_angstrom": [10.5, 10.5, 29.0], "elements": "Si Si O O O O Si Si O Si Si Si O O Si O O O O O Si Si Si O Si Si O O Si Si O Si O O O O O Si Si O O O O O O O O O O O Si O Si O O O Si O O O Si O O O O O O O O Si Si O O O O O Hf Hf Hf O O O Hf O O O O O Hf O Hf O Hf O O O O Hf O O Hf O Hf Hf Hf O O Hf Hf O Hf O O O O O Hf O O O O O Hf Hf Hf O Hf O Hf O O O O O O Hf O O O O O Hf O Hf O V O Sr V O Sr O O O O O O O Sr O O O O Sr V V", "tags": "1110111010001000001010101001111100010000111001100100101001011110011001011121111112121222212121211222122211121122221211122121211222111122222211211111111111111111111111", "positions_angstrom": [[3.547, 0.912, 11.686], [8.216, 0.978, 9.062], [1.882, 5.756, 9.405], [2.651, 1.291, 7.059], [4.626, 10.266, 12.239], [5.503, 9.692, 16.291], [4.362, 8.611, 12.11], [8.625, 1.405, 5.95], [8.387, 7.201, 12.334], [2.862, 2.906, 6.99], [1.826, 6.92, 8.343], [10.411, 3.842, 5.9], [3.497, 8.256, 13.394], [6.499, 3.457, 7.223], [7.624, 4.631, 7.267], [4.256, 3.054, 6.068], [7.015, 5.874, 6.443], [8.949, 10.359, 5.527], [5.844, 7.969, 11.945], [7.37, 8.236, 5.402], [9.411, 10.335, 11.685], [3.783, 0.12, 7.097], [2.082, 4.154, 9.568], [3.461, 9.398, 6.066], [7.372, 8.203, 11.568], [7.291, 8.768, 8.608], [8.755, 1.414, 7.593], [7.073, 5.402, 13.801], [4.527, 3.652, 11.0], [7.214, 3.887, 9.934], [9.9, 0.967, 12.675], [6.62, 4.244, 12.813], [2.096, 7.242, 5.196], [6.136, 8.044, 7.718], [7.091, 1.838, 5.464], [5.096, 4.41, 12.32], [9.135, 4.276, 6.813], [0.604, 6.722, 5.684], [6.324, 7.329, 6.254], [3.176, 3.6, 8.448], [10.319, 8.983, 12.121], [7.859, 9.734, 12.02], [7.65, 2.336, 9.731], [7.843, 4.937, 8.831], [9.776, 2.42, 5.318], [7.573, 8.008, 9.99], [1.639, 8.396, 9.079], [1.421, 3.504, 6.483], [3.222, 7.095, 7.519], [7.614, 4.166, 11.521], [3.409, 7.758, 6.041], [8.639, 8.682, 7.649], [7.205, 6.647, 14.836], [4.869, 7.239, 5.532], [3.69, 8.299, 10.666], [10.0, 7.893, 5.419], [8.78, 8.806, 6.0], [2.505, 0.064, 10.697], [7.026, 10.352, 8.856], [5.6, 4.043, 9.851], [5.67, 2.898, 15.135], [6.589, 6.138, 16.226], [0.782, 3.339, 9.87], [5.224, 0.85, 6.872], [3.758, 9.966, 8.558], [4.522, 2.022, 11.028], [3.009, 4.136, 10.931], [0.204, 5.249, 5.063], [0.657, 6.54, 7.301], [2.848, 9.294, 9.705], [5.748, 2.313, 6.351], [9.303, 0.294, 10.109], [5.816, 4.386, 18.118], [5.871, 2.579, 19.949], [7.596, 2.648, 23.626], [6.794, 2.678, 16.221], [7.079, 6.022, 18.209], [4.48, 4.362, 19.559], [4.497, 7.866, 19.511], [3.166, 0.946, 17.866], [6.5, 2.847, 13.703], [2.346, 6.153, 23.62], [9.76, 7.816, 19.44], [10.037, 2.651, 23.569], [0.621, 0.885, 18.019], [7.598, 6.147, 23.621], [2.339, 9.652, 23.624], [9.991, 7.904, 21.612], [8.742, 7.9, 23.199], [3.355, 9.668, 19.673], [6.155, 9.648, 22.099], [3.377, 6.134, 19.704], [8.743, 0.897, 23.201], [0.686, 6.305, 19.792], [7.268, 4.395, 21.809], [8.17, 0.962, 18.021], [0.645, 9.561, 19.9], [3.489, 0.899, 23.199], [4.741, 0.898, 21.614], [7.27, 0.896, 21.813], [1.822, 2.688, 18.255], [4.742, 7.897, 21.612], [3.489, 7.901, 23.196], [3.492, 4.4, 23.2], [9.674, 0.887, 19.448], [5.903, 9.784, 19.918], [0.62, 4.398, 18.057], [0.906, 6.153, 22.093], [6.955, 9.802, 18.128], [5.854, 6.141, 19.973], [6.156, 6.147, 22.098], [7.269, 7.9, 21.811], [4.741, 4.399, 21.616], [9.993, 0.899, 21.613], [8.574, 9.457, 19.382], [10.038, 6.152, 23.566], [2.032, 5.987, 18.165], [4.771, 1.447, 15.136], [3.276, 2.605, 19.782], [2.019, 7.904, 21.805], [2.021, 0.903, 21.807], [6.01, 7.913, 18.147], [6.154, 2.645, 22.099], [7.143, 2.749, 18.23], [0.903, 9.653, 22.094], [8.338, 4.379, 17.966], [4.442, 0.953, 19.602], [10.033, 9.653, 23.568], [0.906, 2.652, 22.096], [2.344, 2.652, 23.625], [8.576, 6.189, 19.776], [0.378, 8.37, 17.55], [8.386, 9.441, 16.312], [8.773, 7.196, 17.53], [4.78, 9.648, 23.566], [8.742, 4.397, 23.196], [4.786, 2.648, 23.573], [4.788, 6.152, 23.572], [7.591, 9.649, 23.632], [2.02, 4.402, 21.809], [3.021, 7.876, 17.929], [9.696, 4.402, 19.49], [9.992, 4.398, 21.61], [1.896, 9.7, 18.234], [6.483, 8.012, 14.447], [9.509, 8.219, 16.267], [0.373, 6.423, 12.976], [1.636, 10.033, 13.728], [4.294, 0.377, 16.436], [3.141, 4.316, 18.016], [6.727, 10.402, 14.131], [2.921, 9.932, 16.014], [2.106, 4.273, 13.905], [8.847, 6.955, 14.94], [8.624, 2.654, 19.752], [2.348, 5.827, 16.086], [1.973, 2.872, 16.142], [4.531, 4.032, 15.264], [0.734, 3.031, 12.199], [2.595, 1.502, 12.808], [0.024, 8.553, 14.8], [0.595, 2.627, 19.941], [5.586, 0.942, 17.896], [4.271, 7.507, 15.571], [2.706, 4.225, 15.392], [9.866, 7.585, 13.269]]}, "run_times": ["melt and quench of 2 cells with the learned potential PET-MAD, 64 runs (166 atoms): 2,007 to 5,670 s each on 4 vCPUs (AMD EPYC, Intel Xeon).", "r²SCAN relaxation, 128 runs (166 atoms): 115 to 1,144 s each on 16 vCPUs (AMD EPYC, Intel Xeon).", "HSE06 single point, 4 runs (166 atoms): 723 to 1,045 s each on 16 vCPUs (AMD EPYC, Intel Xeon)."]}